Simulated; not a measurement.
{"material": "amorphous Al₀.₈La₀.₂O₁.₀₉N₀.₂₇ on 4H-SiC", "family": "amorphous insulators on GaN and silicon carbide", "design": {"channel": "4H-SiC", "host": "Al", "guest": "La", "share": 0.2, "nitrogen": 0.2}, "what": "one cell of amorphous Al₀.₈La₀.₂O₁.₀₉N₀.₂₇", "formula": "Al40La10N14O54", "method": "Quenched from the melt with the learned potential PET-MAD, which also gave the vibrations, and relaxed with its cell in r²SCAN (our DFT code). The gap with vibrations is from one snapshot, so its difference from the gap at rest is noisy. A gap is at Γ. It passes over one filled level for every 20 anions, and up to as many empty ones that are spread over fewer than ten atoms. Our DFT code is version 0.2.0, and VASP is version 6.6.1, in our patched build r10. PET-MAD gives forces in two ways, as the gradient of its energy and by a quicker direct prediction, which needn't agree with it. This cell was quenched with the gradient, and the glasses in the method's own check against measurements with the direct forces. The optical permittivity is from r²SCAN in VASP.", "check_against_measurements": {"summary": "Barriers for holes were compared with 18 photoemission values from three groups, mostly of simple oxides on GaN. A change of insulator within one group's values was 0.63 eV off, against 1.03 eV for predicting no change, but among the metal oxides alone it was hardly better than predicting no change. Barriers for electrons failed the same check (1.6 eV off, no better than no change), and oxynitrides, the interface's own dipole and the other properties are unchecked.", "properties": {"barrier for holes": {"bar": "missed, with an error in a change of 0.63 eV, where 0.5 was allowed and predicting no change gives 1.03", "least_change_taken_as_resolved": "0.65 eV"}}, "failed": {"barrier for electrons": "an error in a change of 1.63 eV, against a bar of 0.50 and 1.60 for predicting no change"}}, "known_limit": "Against 12 measured cases on GaN and SiC, ten of this method's conduction edges were within about 0.8 eV, as often high as low. MgO's was about 3 eV too low, and that of an oxide of Al and Ti 1.5 eV too high. So a change in the barrier for electrons between insulators was no better than predicting none.", "caveats": ["By our own rule, a cell is partly crystallised if its cations' strongest Bragg peak is over half a perfect crystal's. Glassy ones have 0.15 to 0.4 of it, and some lie between.", "The hybrid's gaps of these glasses can miss those of real films by about 2 eV either way. Silica's is 9.9 eV against a measured 8.9 (Afanas'ev and Stesmans, 2000), and MgO's barriers on GaN are 2.3 eV for holes and 0.1 for electrons, against a measured 1.2 and 2.8 (Supardan and colleagues, 2019)."], "quench_ps": 13.8, "partly_crystallised": false, "density_g_cm3": 3.722, "optical_permittivity_zz": 3.282, "gap_ev": {"r2scan": 3.59, "hse06": 4.491, "dielectric_dependent_pbe0": 5.689, "dielectric_dependent_pbe0_with_vibrations": 5.533}, "cations": {"Al": {"anions_around": 4.125, "median_bond_angstrom": 1.81}, "La": {"anions_around": 6.9, "median_bond_angstrom": 2.564}}, "largest_force_left_ev_angstrom": 0.035, "structure_from_learned_potential": {"lattice_angstrom": [[11.629, 0.0, 0.0], [0.0, 11.629, 0.0], [0.0, 0.0, 11.629]], "sites_fractional": [["O", 0.4281, 0.934, 0.2511], ["O", 0.7701, 0.2811, 0.5758], ["La", 0.1379, 0.6963, 0.3078], ["O", 0.6754, 0.1659, 0.969], ["Al", 0.708, 0.916, 0.1306], ["Al", 0.8067, 0.1505, 0.0322], ["Al", 0.7811, 0.874, 0.7254], ["Al", 0.9724, 0.3173, 0.0668], ["O", 0.5065, 0.1804, 0.1559], ["La", 0.8901, 0.2279, 0.7314], ["O", 0.2213, 0.5225, 0.7472], ["Al", 0.5625, 0.566, 0.5789], ["La", 0.4151, 0.8069, 0.0716], ["N", 0.5845, 0.4066, 0.9848], ["Al", 0.7139, 0.5402, 0.3257], ["Al", 0.5535, 0.94, 0.3394], ["Al", 0.5515, 0.9892, 0.6616], ["O", 0.1502, 0.0967, 0.8385], ["O", 0.682, 0.8981, 0.2771], ["Al", 0.2703, 0.4278, 0.3824], ["O", 0.8216, 0.0143, 0.1015], ["Al", 0.1572, 0.8268, 0.5314], ["O", 0.2004, 0.5734, 0.1597], ["Al", 0.337, 0.5045, 0.1633], ["O", 0.4144, 0.9341, 0.6217], ["O", 0.5311, 0.1256, 0.6014], ["Al", 0.5449, 0.6794, 0.7853], ["La", 0.558, 0.2519, 0.7944], ["O", 0.0693, 0.6983, 0.5267], ["O", 0.9877, 0.3464, 0.4441], ["O", 0.281, 0.1135, 0.1749], ["O", 0.2252, 0.8713, 0.2119], ["O", 0.133, 0.5151, 0.3844], ["Al", 0.9294, 0.5039, 0.8784], ["O", 0.441, 0.5685, 0.8392], ["O", 0.8633, 0.5234, 0.5478], ["N", 0.2933, 0.795, 0.455], ["O", 0.3978, 0.2525, 0.4867], ["O", 0.2738, 0.4336, 0.5344], ["Al", 0.7411, 0.7153, 0.9596], ["Al", 0.0617, 0.5428, 0.1019], ["Al", 0.8246, 0.5756, 0.6853], ["La", 0.0823, 0.4838, 0.5913], ["Al", 0.9738, 0.9493, 0.3768], ["N", 0.0761, 0.5146, 0.9488], ["O", 0.3773, 0.4951, 0.3072], ["O", 0.6028, 0.661, 0.9424], ["O", 0.63, 0.5951, 0.4447], ["Al", 0.4157, 0.0968, 0.2621], ["N", 0.5789, 0.9455, 0.0416], ["Al", 0.9995, 0.7423, 0.6597], ["Al", 0.0675, 0.1236, 0.9618], ["Al", 0.4244, 0.7986, 0.5402], ["N", 0.4499, 0.6727, 0.6396], ["O", 0.2396, 0.7214, 0.8215], ["O", 0.3801, 0.3137, 0.7407], ["O", 0.4846, 0.8151, 0.8428], ["O", 0.6639, 0.6091, 0.6969], ["Al", 0.5925, 0.9109, 0.8881], ["Al", 0.4757, 0.3046, 0.0572], ["O", 0.8113, 0.5862, 0.9433], ["Al", 0.7359, 0.4598, 0.0126], ["O", 0.1197, 0.9198, 0.4146], ["Al", 0.1419, 0.165, 0.6993], ["O", 0.9969, 0.6694, 0.1518], ["O", 0.8437, 0.7497, 0.6569], ["N", 0.0204, 0.1306, 0.6079], ["O", 0.8023, 0.6638, 0.3107], ["O", 0.8444, 0.2505, 0.1398], ["Al", 0.3837, 0.1065, 0.5383], ["O", 0.9365, 0.8626, 0.2527], ["N", 0.1136, 0.2521, 0.0392], ["N", 0.7554, 0.3911, 0.3588], ["Al", 0.2855, 0.9137, 0.3497], ["Al", 0.2276, 0.2641, 0.1531], ["O", 0.8982, 0.9209, 0.5018], ["O", 0.5407, 0.8405, 0.4496], ["Al", 0.8727, 0.7324, 0.1985], ["O", 0.527, 0.4189, 0.5872], ["O", 0.6613, 0.8914, 0.6379], ["N", 0.3362, 0.3661, 0.0856], ["O", 0.8651, 0.9948, 0.7311], ["La", 0.7367, 0.7823, 0.4669], ["Al", 0.8439, 0.3837, 0.4875], ["Al", 0.5084, 0.5435, 0.9733], ["Al", 0.8281, 0.38, 0.2211], ["Al", 0.9744, 0.9842, 0.6261], ["Al", 0.1269, 0.6131, 0.8357], ["Al", 0.3348, 0.6229, 0.7446], ["O", 0.541, 0.0892, 0.3599], ["O", 0.7349, 0.4921, 0.163], ["N", 0.981, 0.426, 0.1865], ["La", 0.2335, 0.3579, 0.8856], ["Al", 0.0606, 0.3973, 0.3174], ["O", 0.7725, 0.7797, 0.0921], ["N", 0.1929, 0.3126, 0.3006], ["Al", 0.3857, 0.3579, 0.5965], ["N", 0.9902, 0.0822, 0.2985], ["N", 0.9913, 0.6167, 0.7537], ["O", 0.7272, 0.8339, 0.8629], ["O", 0.5715, 0.0334, 0.8049], ["O", 0.2942, 0.9361, 0.9935], ["Al", 0.9577, 0.0021, 0.1721], ["La", 0.2674, 0.928, 0.7878], ["O", 0.0973, 0.3077, 0.7375], ["O", 0.8692, 0.3874, 0.9737], ["O", 0.3222, 0.0567, 0.3984], ["Al", 0.5499, 0.1021, 0.0264], ["O", 0.4271, 0.602, 0.0858], ["O", 0.2647, 0.1104, 0.632], ["Al", 0.2153, 0.9865, 0.1121], ["La", 0.121, 0.157, 0.4234], ["La", 0.6044, 0.2631, 0.4523], ["O", 0.0699, 0.0062, 0.0648], ["O", 0.9225, 0.1581, 0.9356], ["O", 0.4524, 0.1937, 0.9472], ["O", 0.8517, 0.4406, 0.7596], ["N", 0.0892, 0.876, 0.6675]]}, "structure_after_r2scan": {"lattice_angstrom": [[11.624, -0.094, 0.242], [-0.094, 11.697, -0.015], [0.242, -0.015, 11.583]], "sites_fractional": [["O", 0.4281, 0.9332, 0.2507], ["O", 0.7658, 0.2812, 0.5825], ["La", 0.1324, 0.6956, 0.3093], ["O", 0.6827, 0.1679, 0.9652], ["Al", 0.7089, 0.9168, 0.126], ["Al", 0.8084, 0.153, 0.0337], ["Al", 0.7798, 0.872, 0.7221], ["Al", 0.9741, 0.321, 0.0658], ["O", 0.5056, 0.1821, 0.1528], ["La", 0.8888, 0.2244, 0.7342], ["O", 0.2211, 0.5256, 0.744], ["Al", 0.5631, 0.5655, 0.5796], ["La", 0.4108, 0.8056, 0.07], ["N", 0.5849, 0.4079, 0.9832], ["Al", 0.7148, 0.5411, 0.3266], ["Al", 0.5528, 0.939, 0.3361], ["Al", 0.5478, 0.9834, 0.662], ["O", 0.1533, 0.0972, 0.8391], ["O", 0.6825, 0.8966, 0.2735], ["Al", 0.2673, 0.4288, 0.3814], ["O", 0.8228, 0.0187, 0.1042], ["Al", 0.1572, 0.827, 0.5321], ["O", 0.1986, 0.5735, 0.159], ["Al", 0.3341, 0.5048, 0.1615], ["O", 0.4116, 0.924, 0.63], ["O", 0.5282, 0.1174, 0.598], ["Al", 0.5447, 0.6799, 0.7866], ["La", 0.5585, 0.2534, 0.7862], ["O", 0.0683, 0.6988, 0.5265], ["O", 0.9851, 0.3458, 0.4495], ["O", 0.2804, 0.1129, 0.1761], ["O", 0.2261, 0.8705, 0.2119], ["O", 0.1321, 0.5139, 0.3878], ["Al", 0.9285, 0.5047, 0.8781], ["O", 0.437, 0.5683, 0.8418], ["O", 0.8634, 0.525, 0.5491], ["N", 0.2942, 0.7954, 0.4551], ["O", 0.4063, 0.252, 0.4818], ["O", 0.2706, 0.4231, 0.533], ["Al", 0.7399, 0.7145, 0.9574], ["Al", 0.0612, 0.5447, 0.1019], ["Al", 0.821, 0.5751, 0.6871], ["La", 0.08, 0.4828, 0.5951], ["Al", 0.9771, 0.9487, 0.3786], ["N", 0.0744, 0.5139, 0.948], ["O", 0.3738, 0.4993, 0.304], ["O", 0.6019, 0.6604, 0.9398], ["O", 0.6307, 0.6003, 0.4444], ["Al", 0.4169, 0.096, 0.2591], ["N", 0.5817, 0.948, 0.0408], ["Al", 0.9973, 0.7409, 0.6616], ["Al", 0.0703, 0.1253, 0.9647], ["Al", 0.4225, 0.795, 0.5405], ["N", 0.4518, 0.6715, 0.6399], ["O", 0.2391, 0.7224, 0.823], ["O", 0.3814, 0.3132, 0.7372], ["O", 0.4855, 0.8136, 0.8461], ["O", 0.6612, 0.6045, 0.6982], ["Al", 0.5936, 0.9108, 0.887], ["Al", 0.4759, 0.3047, 0.0542], ["O", 0.8092, 0.5856, 0.945], ["Al", 0.7339, 0.458, 0.0149], ["O", 0.1212, 0.9175, 0.4142], ["Al", 0.144, 0.1649, 0.701], ["O", 0.9992, 0.673, 0.1488], ["O", 0.8421, 0.7456, 0.6589], ["N", 0.0231, 0.1295, 0.6121], ["O", 0.8033, 0.6646, 0.3064], ["O", 0.8442, 0.251, 0.1431], ["Al", 0.3855, 0.1087, 0.5328], ["O", 0.9345, 0.8654, 0.254], ["N", 0.1151, 0.2539, 0.0411], ["N", 0.7561, 0.3946, 0.3648], ["Al", 0.286, 0.9128, 0.3495], ["Al", 0.2279, 0.2634, 0.1518], ["O", 0.8997, 0.9194, 0.5061], ["O", 0.5406, 0.8437, 0.45], ["Al", 0.8738, 0.7372, 0.1932], ["O", 0.5283, 0.4189, 0.5817], ["O", 0.6606, 0.8884, 0.638], ["N", 0.3364, 0.3671, 0.082], ["O", 0.8623, 0.9939, 0.733], ["La", 0.7356, 0.7856, 0.4624], ["Al", 0.8412, 0.386, 0.4929], ["Al", 0.5075, 0.5422, 0.9723], ["Al", 0.8276, 0.3803, 0.2237], ["Al", 0.9762, 0.9828, 0.6292], ["Al", 0.1257, 0.6148, 0.8352], ["Al", 0.3362, 0.6243, 0.7468], ["O", 0.542, 0.0877, 0.3539], ["O", 0.732, 0.4872, 0.1673], ["N", 0.981, 0.4275, 0.1893], ["La", 0.2333, 0.3632, 0.8843], ["Al", 0.0585, 0.3972, 0.3192], ["O", 0.7764, 0.7823, 0.087], ["N", 0.1912, 0.3145, 0.2995], ["Al", 0.3875, 0.3571, 0.5915], ["N", 0.9917, 0.0827, 0.3039], ["N", 0.9912, 0.6179, 0.7571], ["O", 0.7263, 0.8322, 0.8615], ["O", 0.571, 0.0319, 0.8037], ["O", 0.2939, 0.9366, 0.9927], ["Al", 0.955, 0.007, 0.1763], ["La", 0.264, 0.9279, 0.7891], ["O", 0.0989, 0.3063, 0.7396], ["O", 0.8694, 0.3882, 0.9763], ["O", 0.3227, 0.0567, 0.3976], ["Al", 0.5542, 0.1035, 0.0218], ["O", 0.4256, 0.6039, 0.0856], ["O", 0.2664, 0.1111, 0.6295], ["Al", 0.2143, 0.9866, 0.114], ["La", 0.1229, 0.1587, 0.4233], ["La", 0.6123, 0.2552, 0.4491], ["O", 0.071, 0.009, 0.0677], ["O", 0.9281, 0.1609, 0.9371], ["O", 0.4578, 0.1932, 0.9451], ["O", 0.8536, 0.4408, 0.7595], ["N", 0.0869, 0.8753, 0.6698]]}, "run_times": ["r²SCAN and HSE06 on the channel's crystal in our DFT code (8 atoms): 8 s on 16 vCPUs (Intel Xeon).", "melt and quench of the insulator on the channel with PET-MAD, 10 runs (290 atoms): 1,246 to 1,820 s each on 16 vCPUs (AMD EPYC).", "r²SCAN relaxation of the stack in our DFT code, 10 runs (386 atoms): 142 to 426 s each on 16 vCPUs (AMD EPYC, Intel Xeon).", "melt, quench and vibrations of the glass with PET-MAD, on its energy's gradient, 6 runs (118 atoms): 2,925 to 10,818 s each on 4 vCPUs (AMD EPYC).", "r²SCAN relaxation of the glass in our DFT code, 6 runs (118 atoms): 113 to 396 s each on 16 vCPUs (AMD EPYC, Intel Xeon).", "levels of the glass in our DFT code, once with HSE06 and twice with dielectric-dependent PBE0, 6 runs (118 atoms): 225 to 606 s each on 16 vCPUs (AMD EPYC, Intel Xeon)."]}